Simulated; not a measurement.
{"formula": "C22H16N2", "space_group": "P-1", "property": "band gap", "method": {"name": "HSE06, without phonons or spin–orbit coupling, but for the values that name the coupling", "program": "dft", "known_error": ""}, "notes": ["Coordinates of k are in the reciprocal axes of the conventional cell."], "values": {"band_gap_eV": 3.05, "gap_type": "indirect", "valence_top_at": "zone-boundary point k = (−0.5, 0.5, 0.5)", "conduction_bottom_at": "zone-boundary point k = (0, 0, 0.5)", "least_direct_gap_eV": 3.28, "least_direct_gap_at": "zone-boundary point k = (0, 0, 0.5)", "band_gap_with_spin_orbit_eV": 3.05}, "structure": {"cell": {"a": 5.986, "b": 8.088, "c": 9.213, "alpha": 95.41, "beta": 108.49, "gamma": 107.43}, "sites": [["C", "2i", 0.0046, 0.0476, 0.4443], ["C", "2i", 0.0649, 0.7143, 0.693], ["C", "2i", 0.1186, 0.8232, 0.5901], ["C", "2i", 0.1284, 0.8884, 0.0634], ["C", "2i", 0.1349, 0.1676, 0.9868], ["C", "2i", 0.1809, 0.5899, 0.7245], ["C", "2i", 0.2609, 0.058, 0.0494], ["C", "2i", 0.2585, 0.7751, 0.1246], ["C", "2i", 0.2903, 0.7984, 0.5242], ["C", "2i", 0.37, 0.6787, 0.1767], ["C", "2i", 0.3975, 0.6718, 0.5639], ["H", "2i", 0.0685, 0.2749, 0.2534], ["H", "2i", 0.1117, 0.0305, 0.3719], ["H", "2i", 0.1376, 0.504, 0.8031], ["H", "2i", 0.2401, 0.2984, 0.9777], ["H", "2i", 0.3385, 0.8738, 0.4408], ["H", "2i", 0.4639, 0.1027, 0.0883], ["H", "2i", 0.4683, 0.5946, 0.2298], ["H", "2i", 0.5294, 0.6509, 0.5122], ["N", "2i", 0.3469, 0.5681, 0.6629]], "relaxed_in": "r²SCAN+rVV10", "starting_structure": "a measured one from the Crystallography Open Database"}, "ground_state": {"method": "r²SCAN+rVV10", "program": "dft", "energy_above_hull_meV_per_atom": 296, "band_gap_eV": 2.37, "magnetic_order": "none"}, "notes_on_the_results": {"notes": ["Spin–orbit coupling doesn't change the gap in r²SCAN on this structure, and so is taken not to change HSE06's.", "The remaining notes are on the crystal's structure and ground state.", "Its volume ends 6% smaller than in the measured structure from which it began. The calculation leaves out thermal and zero-point expansion."]}, "run_times": {"this_property": ["HSE06 single point with band energies (40 atoms, 24 k-points, bands at 4 k-points): 37 s on 16 vCPUs (Intel Xeon).", "r²SCAN single point, 2 runs (40 atoms): 6 s (24 k-points) and 10 s (112 k-points) on 16 vCPUs (AMD EPYC).", "r²SCAN single point with band energies, 2 runs (40 atoms, 24 k-points): 6 s (bands at 29 k-points) and 8 s (bands at 117 k-points) on 16 vCPUs (AMD EPYC).", "r²SCAN+SOC single point with band energies (40 atoms, 24 k-points, with a search for the band edges over many further k-points): 13 s on 16 vCPUs (AMD EPYC).", "Together these used 21 vCPU-minutes.", "Of these, the runs added for a study of the band edges with spin–orbit coupling (methods run: r²SCAN, r²SCAN+SOC) used 11 vCPU-minutes.", "A calculation may also rest on runs that weren't added for it."]}}